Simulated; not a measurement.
{"formula": "Cs2Au2VTe4", "space_group": "C222", "property": "Mössbauer parameters", "of": {"nucleus": "197Au"}, "method": {"name": "r²SCAN+rVV10", "program": "dft", "known_error": "Those of linear gold(I) were 11 to 38% too small, and those of square-planar gold(III) up to 1.9 mm/s off, most of all where the measured one is near zero. These runs use the DFT code's usual PAW data, as the ground state did."}, "notes": ["The hyperfine field rests on the calculated magnetic order, leaves out its orbital and dipolar parts, which can be as large, and isn't given as a value. It has hardly been tested at this nucleus, and may be several times off.", "Spin–orbit coupling is left out, which can move the gradients at and beside Au and Te. In our tests it moved some heavy elements' by next to nothing, and Bi's in Bi₂Se₃ by over half.", "The gradients are those of the magnetic state, whose order, uneven filling of the orbitals or slight distortion can give a site a gradient or an asymmetry that the structure's symmetry forbids.", "The remaining notes are on the crystal's structure and ground state.", "r²SCAN+rVV10 can give a metal moments that are too large, or that the real one lacks, and can choose the wrong order."], "caution": "The crystal's structure or ground state is in some doubt; see the notes after the results.", "values": {"sites": {"Au1": {"isomer_shift_mm_per_s": null, "quadrupole_splitting_mm_per_s": -0.87, "Vzz_1e21_V_per_m2": -7.74, "asymmetry": 0.58, "Vzz_axis": "along a", "contact_hyperfine_field_T": null}, "Au2": {"isomer_shift_mm_per_s": null, "quadrupole_splitting_mm_per_s": -0.9, "Vzz_1e21_V_per_m2": -8.04, "asymmetry": 0.62, "Vzz_axis": "along c", "contact_hyperfine_field_T": null}}}, "structure": {"cell": {"a": 6.469, "b": 14.669, "c": 6.45}, "sites": [["Cs", "4k", 0.25, 0.25, 0.266], ["Au", "2a", 0, 0, 0], ["Au", "2c", 0.5, 0, 0.5], ["V", "2b", 0, 0.5, 0], ["Te", "8l", 0.2341, 0.397, 0.7677]], "relaxed_in": "r²SCAN+rVV10", "starting_structure": "a calculated one from the Open Quantum Materials Database"}, "ground_state": {"method": "r²SCAN+rVV10", "program": "dft", "energy_above_hull_meV_per_atom": 69, "magnetic_order": "ferromagnetic", "kind_of_order_is_decided_in_this_method": false}, "notes_on_the_results": {"notes": ["The parameters are for atoms at rest. Velocities are for the γ ray of 77.3 keV. The splitting has the sign of eQVzz, for the ground level's tabulated quadrupole moment Q of +547 mb (Stone, IAEA, INDC(NDS)-0833, 2021). A site's number counts its element's sites in the structure's order.", "At Au1 the isomer shift comes out as −0.29 mm/s.", "At Au1 the calculation gives a contact hyperfine field of +25.4 T, counted as positive along the crystal's net spin moment.", "At Au2 the isomer shift comes out as −0.30 mm/s.", "At Au2 the calculation gives a contact hyperfine field of +22.6 T, counted as positive along the crystal's net spin moment.", "By Löwdin's projections in the DFT code, Au1's d orbitals hold 9.74 electrons, and dxy + dx²−y² − (dxz + dyz)/2 − dz² is 0.00, with z along the axis of Vzz; Au2's d orbitals hold 9.74 electrons, and dxy + dx²−y² − (dxz + dyz)/2 − dz² is 0.00, with z along the axis of Vzz. These counts move charge from anions to cations, so they compare only between sites with like neighbours, and to about 0.03 electron. A positive imbalance makes Vzz more positive, but uneven p orbitals, which aren't counted, often outweigh it.", "The isomer shift is against a source in Pt, from the density at the nucleus by a straight line that is fitted to the measured shifts of 12 sites. It misses those by nearly a fifth of their range, so the shift isn't given as a value.", "The remaining notes are on the crystal's structure and ground state.", "The magnetic order is undecided, since the lowest states are too close to rank with confidence."]}, "run_times": {"this_property": ["r²SCAN+rVV10 single point with electric field gradients (9 atoms, 1,440 k-points, spin-polarised): 2.9 min on 16 vCPUs (AMD EPYC).", "r²SCAN+rVV10 single point with electric field gradients on a coarser k-mesh as a check (9 atoms, 600 k-points, spin-polarised): 1.8 min on 16 vCPUs (Intel Xeon).", "r²SCAN+rVV10 single point (9 atoms, 288 k-points, spin-polarised): 1.9 min on 16 vCPUs (Intel Xeon).", "Together these used 1.8 vCPU-hours."]}}